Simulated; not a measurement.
{"capacitor": "A film of polar (Pca2₁) HfO₂ (001), 8 cation planes thick, at the polar bulk's lattice, between Mo(110) electrodes", "model": "It's a periodic stack at 0 K, which starts as one domain with abrupt, coherent interfaces, though the search may move their outermost anions. One slab of the electrode joins the film's top to the next image's bottom, which shorts the capacitor. The cell's area is 78.5 Å², each plane has 6 of the film's cations, and the electrodes are strained onto it. Unless a change is named, the film starts stoichiometric, with each face ending in half of a plane of O, one for each outermost cation. Polarisation is counted from the cubic fluorite's, with every O kept between its two planes of cations.", "method": "Plane-wave PAW DFT in VASP 6.6.1 at 520 eV, with 2 irreducible k-points, Gaussian smearing of 0.15 eV and no spin. For each face the learned potential PET-MAD proposed structures, from a basin-hopping search of the registry and the outermost atoms' places, at one orientation of the electrode. Where it found several low ones, they were ranked by three DFT steps each, in a film of 6 cation planes whose middle was held as in the bulk. The whole stack's atoms and its third cell vector were then relaxed in r²SCAN+rVV10, with PET-MAD proposing the steps. Every other method is a single point on that structure. A barrier is the distance from the Fermi level to the film's band edge, extrapolated to its outermost cations along the straight line of the electrostatic potential at its middle's atoms, whose slope is the field. In a polar (001) fluorite that line is fitted with a tail from each face, which falls to 31% a plane, so its field is the one that the middle would have without the faces' distortions. r²SCAN+rVV10's edges are those of a crystal that repeats the film's middle, on a Γ-centred mesh and without spin–orbit coupling. Each other method's edges are those, moved by its difference from r²SCAN+rVV10 in the bulk. r²SCAN+rVV10, PBEsol, LDA and RPBE, whose gaps are too small, are each self-consistent in the whole stack, as is TASK, whose gap is wider. The values with HSE06's edges keep r²SCAN+rVV10's potential and Fermi level in the stack. The polarisation is the Berry phase of the crystal that repeats the middle, and the displacement field adds the electrons' response to the film's field, by PBEsol's optical permittivity. A layer's offset is null where it lacks a fifth or more of the bulk's anions. A contact is a pair within 1.2 times the sum of its covalent radii, and isn't a bond where anions lie between two metals.", "known_errors": "These ideal interfaces miss our marks against measured ones, which are rough, oxidised and full of defects. Our 52 barriers with HSE06's edges are a mean of 0.6 eV (28%) off, counting three that we couldn't calculate as wholly wrong, and their changes between electrodes 0.47 eV (94%), with 71% of signs right. In GaN the Fermi level always came out too near the valence band, by up to 1.2 eV. In our own tests, HSE06 in the whole stack differed from its edges alone by a mean of 0.15 eV, and by up to 0.7 (25%). An electrode twice as thick moved two stacks' barriers by up to 0.07 eV (3%), and Quantum ESPRESSO matched VASP's PBEsol barriers to a mean of 0.01 eV (under 1%). The barriers' changes on switching also miss our mark. Eight are a mean of 0.7 eV (130%) from measured ones, which is worse than guessing no change. SrRuO₃'s screening length on BaTiO₃ is 2.1 and 3.4 times two measured ones. An electrode twice as thick moved two stacks' changes by 0.05 eV (14 and 10%). Faces of nearly the same energy can have very different barriers, and the search can miss a lower one. Between HfO₂, Hf₀.₅Zr₀.₅O₂ and ZrO₂ on one electrode, beyond the usual shift between those films, 30% of the barriers differed by over 0.25 eV (14% of their mean), and the worst by 2.5 eV, which can reverse the change on switching. So such a difference may come from the face that was found, and not from the film or electrode.", "numerical_checks": "The relaxation took 5 DFT points, and left a largest force of 0.017 eV/Å. With the faces' tails fitted, r²SCAN+rVV10's voltage across the film, as the top's barrier less the bottom's, is 0.44 V, where a plain line gives 0.23. A single point with spin ended with no moment over 0.05 µB. A finer k-mesh moves PBEsol's barriers by up to 0.031 eV (0.7% of its gap), and the voltage across the film from 0.424 to 0.444 V (by 5%).", "the_film's_bulk": {"lattice": "stress-free", "atoms_in_its_cell": 12, "that_cell's_r²SCAN+rVV10_edges_A": [5.221, 5.012, 5.035], "angles_deg": [90.0, 90.0, 90.0], "gaps_eV": {"r²SCAN+rVV10": 4.95, "PBEsol": 4.36, "LDA": 4.28, "RPBE": 4.54, "TASK": 5.82, "HSE06": 6.12}, "the_polar_phase's_r²SCAN+rVV10_polarisation_across_the_film_uC_per_cm2": 54.8, "its_PBEsol_optical_permittivity": 5.0}, "the_electrodes": {"crystal": "bcc Mo", "face": "Mo(110)", "r²SCAN+rVV10_bulk_a_b_c_A": [3.14, 3.14, 3.14], "principal_strains_to_fit_the_film_percent": [2.1, 0.3], "atomic_planes": 5, "atoms_in_its_first_plane": {"Mo": 11}}, "on_switching": {"about": "The downward state is the upward one inverted. Each polarity has its own lowest interfaces, so these include any change in their bonding or registry, which a real electrode may not follow. The effective screening length is ε₀ times the barrier's change over the displacement field's, and is negative where that bonding outweighs the imperfect screening.", "either_electrode": {"electron_barrier_with_the_polarisation_pointing_away_less_towards_it_eV": {"r²SCAN+rVV10": -0.44, "PBEsol": -0.42, "LDA": -0.42, "RPBE": -0.43, "TASK": -0.47, "the_methods_agree_in_sign": "yes", "PBEsol_on_a_finer_k-mesh": -0.44}, "r²SCAN+rVV10_effective_screening_length_A": -0.033}}, "polarised_upwards": {"outcome": "It stays polar, with 105% of the bulk's polarisation across its middle.", "between_the_outermost_cation_planes_A": 17.53, "barriers_at_the_bottom_and_top_eV": {"HSE06's edges on r²SCAN+rVV10's line-up": {"for_electrons": [2.36, 2.8], "for_holes": [3.79, 3.36]}, "r²SCAN+rVV10": {"for_electrons": [1.94, 2.37], "for_holes": [3.05, 2.61]}, "PBEsol": {"for_electrons": [1.66, 2.08], "for_holes": [2.74, 2.32]}, "LDA": {"for_electrons": [1.58, 2.0], "for_holes": [2.74, 2.31]}, "RPBE": {"for_electrons": [1.79, 2.21], "for_holes": [2.79, 2.37]}, "TASK": {"for_electrons": [2.4, 2.87], "for_holes": [3.46, 2.99]}, "PBEsol_on_a_finer_k-mesh": {"for_electrons": [1.67, 2.11], "for_holes": [2.73, 2.29]}}, "upward_field_in_the_film_MV_per_cm": {"r²SCAN+rVV10": 2.5, "PBEsol": 2.4, "LDA": 2.4, "RPBE": 2.4, "TASK": 2.7}, "r²SCAN+rVV10_in_the_middle": {"upward_polarisation_of_its_structure_at_no_field_uC_per_cm2": 57.8, "upward_displacement_field_uC_per_cm2": 58.9, "strain_across_the_film_percent": -0.2}, "r²SCAN+rVV10_cation_planes_from_the_bottom": {"height_A": [0.0, 2.49, 5.02, 7.53, 10.05, 12.56, 15.06, 17.53], "cations'_offset_above_their_layer's_anions_A": [null, 0.29, 0.3, 0.3, 0.3, 0.31, 0.31, null], "that_offset_in_the_bulk_A": [0.29, 0.29, 0.29, 0.29, 0.29, 0.29, 0.29, 0.29], "states_at_the_Fermi_level_per_eV_and_cation": [0.097, 0.0056, 0.00028, 2.1e-05, 4.7e-05, 0.00067, 0.0079, 0.19], "cations'_mean_Bader_charge_e": [2.45, 2.66, 2.66, 2.66, 2.66, 2.66, 2.65, 2.29]}, "r²SCAN+rVV10_interfaces": {"bottom": {"outermost_cations_to_the_electrode's_first_plane_A": 2.8, "that_plane's_buckling_A": 0.27, "outermost_non-metals'_heights_beyond_those_cations_A": {"O": [1.14, 1.18, 1.22, 1.33, 1.35, 1.49]}, "contacts_from_the_film_to_the_electrode": [{"pair": "O–Mo", "per_nm2": 19.1, "shortest_and_mean_A": [2.06, 2.19]}, {"pair": "Hf–Mo", "per_nm2": 28.0, "shortest_and_mean_A": [2.94, 3.43]}], "Bader_charge_of_the_electrode's_nearer_half_e_per_nm2": 3.15, "outermost_non-metals'_mean_Bader_charges_e": {"O": -1.24}, "search": "PET-MAD relaxed 192 structures, and DFT tried 4. In J/m² over the chosen one they had 0.00, 0.05, 0.14, 0.19 in r²SCAN+rVV10, roughly, and 0.00, 0.03, 0.08, 0.10 on PET-MAD."}, "top": {"outermost_cations_to_the_electrode's_first_plane_A": 2.58, "that_plane's_buckling_A": 0.38, "outermost_non-metals'_heights_beyond_those_cations_A": {"O": [0.26, 0.28, 0.44, 0.48, 0.52, 0.85]}, "contacts_from_the_film_to_the_electrode": [{"pair": "O–Mo", "per_nm2": 8.9, "shortest_and_mean_A": [2.06, 2.14]}, {"pair": "Hf–Mo", "per_nm2": 28.0, "shortest_and_mean_A": [2.82, 3.23]}], "Bader_charge_of_the_electrode's_nearer_half_e_per_nm2": -0.24, "outermost_non-metals'_mean_Bader_charges_e": {"O": -1.26}, "search": "PET-MAD relaxed 192 structures, and DFT tried 4. In J/m² over the chosen one they had 0.02, 0.00, 0.07, 0.08 in r²SCAN+rVV10, roughly, and -0.02, 0.00, 0.01, 0.01 on PET-MAD."}}, "r²SCAN+rVV10_structure": {"formula": "O96Hf48Mo55", "cell_A": [[5.221, 0.0, 0.0], [0.0, 15.035, 0.0], [-0.723, 1.264, 31.624]], "only_these_atoms_are_printed": "those from 0.7 Å inside the outermost cations' planes to 3.7 Å outside", "atoms_x_y_z_A": "Mo 0.64 4.58 -2.94; Mo 3.37 3.06 -2.94; Mo 2.07 11.30 -2.90; Mo 4.87 9.98 -2.85; Mo 3.84 0.52 -2.84; Mo 2.41 8.50 -2.75; Mo 1.51 14.25 -2.74; Mo 0.93 1.78 -2.73; Mo 2.95 5.79 -2.69; Mo 5.15 7.10 -2.69; Mo 4.31 12.61 -2.67; O 1.30 9.93 -1.49; O 3.34 14.13 -1.35; O 4.07 8.69 -1.33; O 0.72 3.36 -1.22; O 3.28 4.21 -1.18; O 0.63 13.29 -1.14; Hf 5.03 4.89 -0.06; Hf 5.03 14.96 -0.02; Hf 2.41 2.63 -0.02; Hf 2.42 12.63 -0.02; Hf 2.56 7.54 0.03; Hf 5.08 9.99 0.09; O 0.79 6.60 0.59; O 3.36 10.97 0.68; O 3.37 0.95 0.69; Hf 2.79 5.08 17.49; Hf 0.06 2.48 17.52; Hf 2.73 14.96 17.52; Hf 0.18 7.60 17.52; Hf 0.15 12.64 17.55; Hf 2.81 9.82 17.58; O 2.12 6.95 17.79; O 4.74 5.73 17.81; O 0.86 0.69 17.97; O 3.42 1.74 18.01; O 4.19 11.15 18.05; O 1.55 11.30 18.38; Mo 2.19 7.24 19.92; Mo 4.91 5.67 19.94; Mo 0.78 0.27 19.99; Mo 3.26 1.73 20.07; Mo 1.42 12.65 20.10; Mo 1.56 9.89 20.11; Mo 4.47 8.54 20.14; Mo 3.73 13.99 20.16; Mo 4.11 11.27 20.16; Mo 2.67 4.41 20.27; Mo 0.31 3.09 20.30"}}, "run_times": ["r²SCAN+rVV10 relaxation of the film's bulk crystal in VASP (12 atoms): 678 s on 32 vCPUs (AMD EPYC).", "r²SCAN+rVV10, PBEsol, LDA, RPBE, TASK band edges of the film's bulk crystal in VASP (12 atoms): 100 s on 32 vCPUs (AMD EPYC).", "HSE06 band edges of the film's bulk crystal in VASP (12 atoms): 1,671 s on 32 vCPUs (AMD EPYC).", "r²SCAN+rVV10 Berry phases and PBEsol optical permittivity of the film's bulk crystal in VASP (12 atoms): 1,045 s on 32 vCPUs (AMD EPYC).", "r²SCAN+rVV10 relaxation of an electrode's bulk crystal in VASP (2 atoms): 164 s on 16 vCPUs (AMD EPYC).", "search for an interface's structure with the learned potential PET-MAD, 2 runs (127 atoms): 603 to 804 s each on 32 vCPUs (AMD EPYC, Intel Xeon).", "first relaxation of a capacitor with the learned potential PET-MAD, 8 runs (163 to 199 atoms): 17 to 64 s each on 8 vCPUs (AMD EPYC, Intel Xeon).", "r²SCAN+rVV10 relaxation of a capacitor in VASP, with steps from PET-MAD, 8 runs (163 to 199 atoms): 1,225 to 4,509 s each on 32 vCPUs (AMD EPYC, Intel Xeon).", "r²SCAN+rVV10 single point of a capacitor in VASP, with Bader charges by critic2 (199 atoms): 1,460 s on 32 vCPUs (AMD EPYC).", "PBEsol, LDA, RPBE single points of a capacitor in VASP (199 atoms): 1,865 s on 32 vCPUs (AMD EPYC).", "PBEsol single point of a capacitor in VASP (199 atoms): 1,427 s on 32 vCPUs (Intel Xeon).", "r²SCAN+rVV10 single point of a capacitor with spin in VASP (199 atoms): 2,649 s on 32 vCPUs (AMD EPYC).", "TASK single point of a capacitor in VASP (199 atoms): 1,909 s on 32 vCPUs (AMD EPYC).", "r²SCAN+rVV10 band edges and Berry phase of a crystal that repeats the film's middle in VASP (12 atoms): 92 s on 32 vCPUs (AMD EPYC)."]}